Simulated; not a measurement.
{"formula": "Na4PbCl6", "space_group": "Cmcm", "property": "relaxed structure and formation energy", "method": {"name": "r²SCAN", "program": "dft", "known_error": "On oxides and halides in our tests, it missed measured formation enthalpies by 0.07 eV per atom and volumes by 1% on average. Its competing phases and elements may have used any of our builds. Put on one zero, their energies agreed within 0.13 meV per atom in nine of ten, but about one magnetic run in fifty ended in another state."}, "notes": ["A learned potential took the relaxation's first steps, and DFT finished it. No distortion of lower symmetry was looked for, except any that an order of spins or orbitals brings, so the crystal may be unstable against one.", "The values with spin–orbit coupling rest on a further run, with no atom moved. All the others leave it out. In our tests on four compounds of Pb, formation energies lay 0.12 eV per atom below measured enthalpies on average without the coupling, and 0.03 below with it.", "The hull is built from a list of measured and predicted phases of these elements, in the same method. Most of those were relaxed by a learned potential and then loosely by DFT, which in a few left the potential's cell as it was.", "Without spin–orbit coupling, which lowers free atoms of Tl, Pb, Bi and Po, the cohesive energy is too high.", "A label such as Na1 counts that element's sites, in the structure's order.", "The formation energy is relative to bcc Na, fcc Pb and Cl₂ molecules.", "Without spin–orbit coupling, the gap in r²SCAN of a halide of Tl or Pb is typically about 10% too narrow.", "With spin–orbit coupling a gap in r²SCAN is usually too narrow, so it needn't be nearer the real one than the gap without."], "structure": {"cell": {"a": 3.98, "b": 13.091, "c": 20.036}, "sites": [["Na", "8f", 0, 0.0946, 0.125], ["Na", "8f", 0, 0.3605, 0.0397], ["Pb", "4c", 0, 0.8424, 0.25], ["Cl", "4a", 0, 0, 0], ["Cl", "4c", 0, 0.1838, 0.25], ["Cl", "8f", 0, 0.2704, 0.5874], ["Cl", "8f", 0, 0.4506, 0.1633]], "relaxed_in": "r²SCAN", "before_relaxation": {"source": "a calculated one from the Alexandria database", "space_group": "Cmcm", "cell": {"a": 4.005, "b": 13.325, "c": 20.362}, "sites": [["Na", "8f", 0, 0.0981, 0.1235], ["Na", "8f", 0, 0.3603, 0.0395], ["Pb", "4c", 0, 0.8458, 0.25], ["Cl", "4a", 0, 0, 0], ["Cl", "4c", 0, 0.1893, 0.25], ["Cl", "8f", 0, 0.2703, 0.5866], ["Cl", "8f", 0, 0.4508, 0.1641]]}}, "values": {"formation_energy_eV_per_atom": -1.895, "energy_above_hull_meV_per_atom": 12, "cohesive_energy_eV_per_atom": 3.25, "band_gap_eV": 4.66, "gap_is_direct": false, "least_direct_gap_eV": 4.79, "density_g_per_cm3": 3.26, "volume_Å3_per_atom": 23.73, "magnetic_order": "none", "formation_energy_with_spin_orbit_eV_per_atom": -1.865, "band_gap_with_spin_orbit_eV": 3.77, "least_direct_gap_with_spin_orbit_eV": 3.9, "dimensions_of_bonding": 3, "is_polar": false, "nearest_neighbours_Å": {"Na–Cl": 2.74, "Pb–Cl": 2.88}, "neighbours": {"Na1 and Na2": "6 Cl at 2.74 to 2.85 Å [NaCl₆ octahedron]", "Pb": "6 Cl (2 at 2.88 and 4 at 3.00 Å) [PbCl₆ trigonal prism; 2 more Cl at 3.58 Å]", "Cl1": "6 Na (2 at 2.79 and 4 at 2.82 Å)", "Cl2": "2 Na at 2.76 Å and 2 Pb at 2.88 Å", "Cl3": "5 Na (2 at 2.77, 2 at 2.79 and 1 at 2.81 Å)", "Cl4": "3 Na (1 at 2.74 and 2 at 2.85 Å) and 2 Pb at 3.00 Å"}, "shortest_distances_of_other_pairs_Å": {"Na–Na": 3.86, "Pb–Pb": 3.98}, "lowest_mixture_of_other_formulas": [{"formula": "NaCl", "space_group": "Fm-3m", "share_of_atoms": 0.727, "formation_energy_eV_per_atom": -2.098, "structure_is_from": "the Materials Project"}, {"formula": "PbCl2", "space_group": "Pnma", "share_of_atoms": 0.273, "formation_energy_eV_per_atom": -1.399, "structure_is_from": "the Materials Project"}], "energy_above_that_mixture_meV_per_atom": 12}, "notes_on_the_results": {"notes": ["Through its 6 Cl, Na1 shares edges with 7 Na and 1 Pb, and corners with 4 Na (Na–Cl–Na 130 to 180°) and 4 Pb. Through its 6 Cl, Na2 shares edges with 10 Na, and corners with 4 Na (Na–Cl–Na 176 to 180°) and 2 Pb. Through its 6 Cl, Pb shares faces with 2 Pb, edges with 2 Na, and corners with 12 Na.", "Learned potentials relaxed some other structures of this formula and put them higher, and DFT didn't calculate them. The nearest is in space group R-3c, and is estimated to lie about 130 meV per atom higher.", "The relaxed crystal is itself among the listed phases, one from Alexandria.", "No moments survive from a start with parallel spins.", "The band gap is indirect, from a point near k = (0.2, 0, 0) to the zone-boundary point k = (0, 1, 0.5). The least direct gap lies at Γ. Here k is in the reciprocal axes of the conventional cell."]}, "run_times": {"relaxation_and_ground_state": ["The learned potential PET-MAD, first guess at the structure, which DFT may not use (22 atoms): 12 s on 4 vCPUs (AMD EPYC).", "r²SCAN single point, 2 runs (22 atoms): 10 s (15 k-points) and 44 s (24 k-points, spin-polarised) on 4 vCPUs (Intel Xeon).", "r²SCAN single point (22 atoms, 80 k-points): 5 s on 16 vCPUs (AMD EPYC).", "r²SCAN relaxation (22 atoms, 24 k-points, 4 steps): 7 s on 16 vCPUs (AMD EPYC).", "r²SCAN single point with band energies, 2 runs (22 atoms, 24 k-points): 6 s (bands at 25 k-points) and 8 s (bands at 49 k-points) on 16 vCPUs (AMD EPYC).", "r²SCAN single point with band energies (22 atoms, 24 k-points, bands at 7 k-points): 18 s on 4 vCPUs (Intel Xeon).", "r²SCAN+SOC single point with band energies, 2 runs (22 atoms, 15 k-points): 10 s (bands at 12 k-points) and 10 s (with a search for the band edges over many further k-points) on 16 vCPUs (AMD EPYC).", "Together these used 18 vCPU-minutes."]}}